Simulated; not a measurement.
{"film": "amorphous Ga–Zn oxide (Ga:Zn = 1:2)", "defect": "an oxygen vacancy", "method": "Plane-wave PAW DFT in VASP 6.6.1, with the potentials In_d, Ga_d_GW, Zn, O and H, at 450 eV, in a periodic amorphous cell of about 72 metal atoms, made self-consistent at the one k-point (¼, ¼, ¼). Each run begins with a rough one in PBEsol, which in a charged cell gives a BRMIX warning, as it starts from neutral atoms. Every run is a single point at a structure that r²SCAN relaxed in our DFT code, in a cell that a learned potential had quenched. A defect's structure is a minimum from a search about one site. It needn't be the lowest there, nor its charge the stable one. The cell has one defect for about 100 O, and a uniform background cancels any charge. Its O are matched to the perfect film's by the least movement, which also names any vacant site, and a distance from the defect is from the nearest of that site and its H. r²SCAN and LAK are meta-GGAs, and HSE06 is a screened hybrid. A quadrupole coupling, as NMR sees it, is C_Q = eQV_zz/h, where V_zz is the largest principal value in size of the electric field gradient at the nucleus, with the atoms at rest and no spin. η is that tensor's asymmetry, from 0 to 1, and near 1 the sign of C_Q means little. Q is 2.85783 for ²H, −25.58 for ¹⁷O, 772 for ¹¹⁵In, 107 for ⁷¹Ga and 122 for ⁶⁷Zn, in mb (Pyykkö, Mol. Phys. 116, 1328, 2018), the last good to 8%. The cores are frozen, so their polarisation is left out. The atoms described are any H, any hydroxyl's O, the nearest metal to any H on metal and, where electrons are trapped, the nearby metal or pair of metals whose spheres gain most s electrons in r²SCAN. Beside an H, those must also match the metals that hold the electrons in our DFT code. If that leaves no O or no metal, the most changed one is added, which is that within 4 Å whose 1s level the defect moves most, up or down. In, Ga and Zn count as bonded to O within 2.65, 2.35 and 2.5 Å, and to H within 2.45, 2.2 and 2.25, and H to O within 1.3.", "film's_making": "The film is modelled by 7 cubic, periodic and stoichiometric cells of 156 atoms, with no surface and no hydrogen of their own. A learned potential cooled each from a melt, at 30 K/ps from 1,900 to 700 K, at no pressure. Most compositions were cooled more slowly, but those like this one then tend to crystallise. 1 more of this film's cells was dropped for beginning to crystallise. r²SCAN relaxed the cells to zero pressure, though a cube keeps a shear stress of about 1 GPa, and aged them: it put a vacancy (neutral, and +2) or a proton at each O, or a hydride beside each metal atom, relaxed, undid that and relaxed again, and kept any form that was over 0.04 eV lower with no O–O or metal–metal bond. A wider search can still find lower ones. A sputtered or ALD film isn't made so, and its structure may differ.", "known_errors": "Against PySCF's r²SCAN with all electrons in 11 small molecules, the gradients at In, Ga and Zn were on average 10 to 12% too small with the usual potentials, and 2 to 4% with semicore ones, which free the next s and p shells. With either they were about 4% too small at O, and 3% too large at H. In four cells of amorphous InGaZnO₄, semicore potentials raised In's by 10%, Ga's by 9% and Zn's by 4%. No value here is corrected for that. In five defects' cells with the usual potentials, a cutoff of 600 eV or four k-points moved an element's in r²SCAN by under 1% on average. No larger cell was tried, and no second code has repeated a film.", "lab_check": "Against seven measured couplings of Zn, Ga and O in crystalline oxides and hydroxides, r²SCAN's median miss was 20%, which misses our bar of 15%, LAK's 20% and HSE06's 18%. r²SCAN's were 20 to 26% too small at three Ga, 43% at the one Zn, and up to 17% too large at three O. With semicore potentials, which we tried afterwards, its median miss was 18%. We found none at In or H, or in a film.", "series": "Quadrupole couplings: oxygen vacancies in amorphous Ga–Zn oxide (Ga:Zn = 1:2)", "cell": {"name": "cell 7, site 107, from a later search", "atoms_with_no_defect": "Ga24 Zn48 O84", "side_Å": 12.62, "film's_density_g/cm³": 5.14}, "charge": "+2", "metals_about_the_vacant_site_in_the_perfect_film": "GaZn2", "atoms_within_4_Å_of_the_defect_or_described_below,_by_their_numbers_in_this_cell,_xyz_in_Å": "the vacant site: 0.00 0.00 0.00; Zn 32: 1.08 -1.05 -1.20; O 150: 1.25 -1.48 0.64; Ga 18: 1.62 0.14 1.43; O 147: 1.70 1.71 0.36; Zn 40: -0.91 1.26 -2.03; O 96: 0.70 0.33 -2.48; O 93: -2.62 0.92 -1.35; Ga 15: 0.50 3.16 0.24; O 121: 0.99 0.15 3.09; O 95: -0.43 3.10 -1.34; O 108: -1.95 -0.88 2.71; O 86: 0.46 -2.63 -2.34; O 140: -0.24 3.29 1.88; Ga 13: 1.82 -3.18 1.25; O 90: 3.48 0.43 1.72; O 135: 2.78 -1.64 -2.20; Ga 11: -0.63 -0.39 3.85; Zn 65: -3.26 2.29 -0.20", "about_this_form": ["The perfect film here is a lower form of the cell, to which the search for this defect led.", "The film doesn't go back once this defect is undone, so its changes include a lasting rearrangement."], "nuclei": [{"nucleus": "¹⁷O of atom 150", "is": "the most changed O within 4 Å", "neighbours_(and_how_many_O_each_metal_has)": "Ga at 1.84 Å (4 O), Zn at 1.89 Å (4 O), Ga at 1.90 Å (4 O)", "from_the_defect_Å": 2.04, "in_the_perfect_film": "Ga at 1.78 Å (4 O), Ga at 1.80 Å (4 O), Zn at 2.44 Å (5 O)", "moved_from_there_Å": 1.91, "in_the_perfect_film_in_r²SCAN": {"C_Q_MHz": 5.08, "η": 0.83}, "C_Q_MHz": {"r²SCAN": 5.84, "LAK": 5.43, "HSE06": 6.02}, "η": {"r²SCAN": 0.77, "LAK": 0.81, "HSE06": 0.77}}, {"nucleus": "⁶⁷Zn of atom 32", "is": "the most changed metal within 4 Å", "neighbours": "O at 1.89, 1.92, 2.04 and 2.06 Å; nearest metal Zn at 2.51 Å", "from_the_defect_Å": 1.93, "in_the_perfect_film": "O at 1.94, 1.95, 1.96 and 2.08 Å; nearest metal Zn at 2.73 Å", "moved_from_there_Å": 1.5, "in_the_perfect_film_in_r²SCAN": {"C_Q_MHz": 21.6, "η": 0.76}, "C_Q_MHz": {"r²SCAN": -25.6, "LAK": -25.7, "HSE06": -27.0}, "η": {"r²SCAN": 0.5, "LAK": 0.53, "HSE06": 0.5}}], "other_atoms_within_4_Å": {"columns": "the atom (and its neighbours), its distance from the defect in Å, C_Q in MHz in the perfect film in r²SCAN, the same here in r²SCAN, LAK and HSE06, and η here in r²SCAN", "rows": ["Ga 18 (4 O) 2.17 30.7 21.9 22.0 22.8 0.53", "O 147 (Ga3, was Ga2Zn) 2.44 4.41 5.32 4.99 5.51 0.32", "Zn 40 (4 O) 2.56 -36.1 -28.9 -29.0 -30.5 0.80", "O 96 (Zn4) 2.60 2.98 5.09 4.75 5.21 0.26", "O 93 (Zn4) 3.09 2.04 1.80 1.54 1.92 0.71", "Ga 15 (4 O) 3.21 15.1 -18.1 -18.0 -19.0 0.33", "O 121 (Ga2Zn, was Ga2Zn2) 3.25 -1.63 5.60 5.24 5.79 0.68", "O 95 (Ga2Zn) 3.41 4.95 4.85 4.57 5.04 0.29", "O 108 (Ga2Zn, was Ga3Zn) 3.45 3.02 5.14 4.71 5.36 0.58", "O 86 (GaZn3, was GaZn2) 3.55 4.41 3.13 2.90 3.22 0.78", "O 140 (GaZn2) 3.79 3.48 4.65 4.30 4.84 0.95", "Ga 13 (4 O) 3.87 27.9 18.0 17.9 18.9 0.93", "O 90 (Ga2Zn, was GaZn2) 3.90 5.73 2.67 2.49 2.78 0.66", "O 135 (GaZn3, was GaZn2) 3.91 3.75 -2.95 -2.75 -3.12 0.34", "Ga 11 (4 O, was 5 O) 3.92 -21.5 22.7 22.8 23.6 0.42", "Zn 65 (4 O) 3.99 23.8 20.2 20.5 20.6 0.77"]}, "run_times": ["r²SCAN ground state, with core levels and field gradients, in VASP, 2 runs (155 to 156 atoms): 368 to 645 s each on 16 vCPUs (AMD EPYC).", "LAK ground state, with core levels and field gradients, in VASP (155 atoms): 623 s on 16 vCPUs (AMD EPYC).", "HSE06 ground state, with core levels and field gradients, in VASP (155 atoms): 2,871 s on 16 vCPUs (Intel Xeon)."]}